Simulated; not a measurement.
{"formula": "Sr3Rh7Sn2", "space_group": "R-3m", "property": "relaxed structure and formation energy", "method": {"name": "r²SCAN", "program": "dft", "known_error": "On alloys and other crystals with few anions or none in our tests, it missed measured formation enthalpies by 0.05 eV per atom and volumes by 1.5% on average. Its competing phases and elements may have used any of our builds. Put on one zero, their energies agreed within 0.13 meV per atom in nine of ten, but about one magnetic run in fifty ended in another state."}, "notes": ["A learned potential took the relaxation's first steps, and DFT finished it. No distortion of lower symmetry was looked for, except any that an order of spins or orbitals brings, so the crystal may be unstable against one.", "The values with spin–orbit coupling rest on a further run, with no atom moved. All the others leave it out.", "The hull is built from a list of measured and predicted phases of these elements, in the same method. Most of those were relaxed by a learned potential and then loosely by DFT, which in a few left the potential's cell as it was.", "In our tests the cohesive energies of 22 transition metals missed by 0.4 eV per atom on average, and a compound carries its elements' errors in proportion.", "The states at the Fermi level are averaged over about 0.1 eV.", "A label such as Sr1 counts that element's sites, in the structure's order.", "The formation energy is relative to fcc Sr (ferromagnetic in r²SCAN, unlike the real metal; the moments lower that metal by about 8 meV per Sr atom), fcc Rh and grey Sn.", "Our list of phases has no other structure of this formula, so none was compared.", "r²SCAN puts grey tin, the reference for Sn, about 0.1 eV per atom too far below white tin, the metal (against the real difference in Mehl et al., arXiv:2010.07168). So a metal's formation energy can be about 0.1 eV too high for each Sn atom, as our fit to measured intermetallics also finds, with a wide scatter. That changes its energy above the hull only where elemental Sn is a competing phase."], "structure": {"cell": {"a": 5.703, "c": 25.022}, "sites": [["Sr", "3a", 0, 0, 0], ["Sr", "6c", 0, 0, 0.1394], ["Rh", "3b", 0, 0, 0.5], ["Rh", "18h", 0.1653, 0.8347, 0.4159], ["Sn", "6c", 0, 0, 0.3332]], "relaxed_in": "r²SCAN", "before_relaxation": {"source": "a calculated one from the Alexandria database", "space_group": "R-3m", "cell": {"a": 5.748, "c": 25.26}, "sites": [["Sr", "3a", 0, 0, 0], ["Sr", "6c", 0, 0, 0.1396], ["Rh", "3b", 0, 0, 0.5], ["Rh", "18h", 0.1662, 0.8338, 0.4161], ["Sn", "6c", 0, 0, 0.3336]]}}, "values": {"formation_energy_eV_per_atom": -0.418, "energy_above_hull_meV_per_atom": 28, "cohesive_energy_eV_per_atom": 4.58, "band_gap_eV": 0.0, "states_at_fermi_level_per_eV_per_atom": 0.82, "unenhanced_sommerfeld_coefficient_mJ_per_K2_per_mol_of_atoms": 1.94, "density_g_per_cm3": 8.63, "volume_Å3_per_atom": 19.58, "magnetic_order": "none", "formation_energy_with_spin_orbit_eV_per_atom": -0.416, "band_gap_with_spin_orbit_eV": 0.0, "states_at_fermi_level_with_spin_orbit_per_eV_per_atom": 0.82, "dimensions_of_bonding": 3, "is_polar": false, "nearest_neighbours_Å": {"Rh–Sn": 2.64, "Rh–Rh": 2.66, "Sr–Rh": 3.19, "Sr–Sn": 3.29}, "neighbours": {"Sr1": "6 Sn at 3.29 Å, 2 Sr at 3.49 Å and 12 Rh at 3.52 Å", "Sr2": "12 Rh (6 at 3.19, 3 at 3.24 and 3 at 3.36 Å) and 4 Sr (1 at 3.49 and 3 at 3.56 Å)", "Rh1": "6 Rh at 2.66 Å and 6 Sr at 3.36 Å [icosahedron]", "Rh2": "2 Sn at 2.64 and 2.65 Å, 5 Rh (1 at 2.66, 2 at 2.83 and 2 at 2.88 Å) and 5 Sr (2 at 3.19, 1 at 3.24 and 2 at 3.52 Å)", "Sn": "6 Rh (3 at 2.64 and 3 at 2.65 Å), 3 Sr at 3.29 Å and 3 Sn at 3.29 Å"}, "lowest_mixture_of_other_formulas": [{"formula": "Sr4Rh9Sn5", "space_group": "R-3m", "share_of_atoms": 0.6, "formation_energy_eV_per_atom": -0.581, "structure_is_from": "our own calculations"}, {"formula": "SrRh2", "space_group": "Fd-3m", "share_of_atoms": 0.35, "formation_energy_eV_per_atom": -0.278, "structure_is_from": "the Materials Project"}, {"formula": "Rh", "share_of_atoms": 0.05}], "energy_above_that_mixture_meV_per_atom": 28}, "notes_on_the_results": {"notes": ["The relaxed crystal is itself among the listed phases, one from Alexandria.", "No lower state came from starting with parallel or opposed spins. The first, coarse run had moments, which died in the relaxation."]}, "run_times": {"relaxation_and_ground_state": ["The learned potential PET-MAD, first guess at the structure, which DFT may not use (12 atoms): 10 s on 4 vCPUs (AMD EPYC).", "r²SCAN single point, 7 runs (12 atoms): from 11 s (196 k-points, light settings) to 32 s (196 k-points, spin-polarised, light settings) on 4 vCPUs (AMD EPYC), summing to 2.4 min.", "r²SCAN single point, 3 runs (24 atoms, spin-polarised, light settings): from 35 s (100 k-points) to 39 s (98 k-points) on 16 vCPUs (AMD EPYC), summing to 1.8 min.", "r²SCAN relaxation, 2 runs (12 atoms, 196 k-points, spin-polarised, 5 steps): 19 to 42 s each on 16 vCPUs.", "r²SCAN single point with band energies (12 atoms, 196 k-points, bands at 151 k-points): 16 s on 16 vCPUs (AMD EPYC).", "r²SCAN single point with density of states (12 atoms, 108 k-points, 864-point k-mesh for the density of states): 13 s on 16 vCPUs (AMD EPYC).", "r²SCAN+SOC single point with density of states (12 atoms, 108 k-points, 864-point k-mesh for the density of states): 37 s on 16 vCPUs (AMD EPYC).", "Together these used 73 vCPU-minutes."]}}